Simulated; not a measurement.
{"formula": "LaYSe3", "space_group": "Pmmn", "property": "relaxed structure and formation energy", "method": {"name": "r²SCAN+rVV10", "program": "dft"}, "notes": ["A learned potential took the relaxation's first steps, and DFT finished it. No distortion of lower symmetry was looked for, except any that an order of spins or orbitals brings, so the crystal may be unstable against one.", "The hull is built from a list of measured and predicted phases of these elements, in the same method. Most of those were relaxed by a learned potential and then loosely by DFT, which in a few left the potential's cell as it was.", "In our tests the cohesive energies of 22 transition metals missed by 0.4 eV per atom on average, and a compound carries its elements' errors in proportion.", "A label such as Se1 counts that element's sites, in the structure's order.", "The formation energy is relative to double hcp La, hcp Y (ferromagnetic in r²SCAN+rVV10, unlike the real metal; the moments lower that metal by about 40 meV per Y atom) and trigonal Se."], "caution": "Some of these results are doubtful; see the notes after them.", "values": {"formation_energy_eV_per_atom": -2.238, "energy_above_hull_meV_per_atom": 51, "cohesive_energy_eV_per_atom": 5.57, "band_gap_eV": 0.81, "gap_is_direct": true, "least_direct_gap_eV": 0.81, "density_g_per_cm3": 5.76, "volume_Å3_per_atom": 26.8, "magnetic_order": "none", "dimensions_of_bonding": 3, "is_polar": false, "nearest_neighbours_Å": {"Y–Se": 2.87, "La–Se": 2.92}, "neighbours": {"La": "8 Se (2 at 2.92, 4 at 3.15 and 2 at 3.58 Å)", "Y": "7 Se (4 at 2.87, 2 at 2.91 and 1 at 2.97 Å)", "Se1": "4 La (2 at 2.92 and 2 at 3.58 Å) and 1 Y at 2.97 Å", "Se2": "3 Y (2 at 2.87 and 1 at 2.91 Å) and 2 La at 3.15 Å"}, "lowest_mixture_of_other_formulas": [{"formula": "LaY3Se6", "space_group": "P2_1/m", "share_of_atoms": 0.5, "formation_energy_eV_per_atom": -2.25, "structure_is_by_analogy": true}, {"formula": "La3YSe6", "space_group": "Pnnm", "share_of_atoms": 0.5, "formation_energy_eV_per_atom": -2.327, "structure_is_by_analogy": true}], "energy_above_that_mixture_meV_per_atom": 51}, "structure": {"origin_choice": 2, "cell": {"a": 4.176, "b": 7.03, "c": 9.131}, "sites": [["La", "2a", 0.25, 0.25, 0.1503], ["Y", "2b", 0.25, 0.75, 0.3992], ["Se", "2b", 0.25, 0.75, 0.0737], ["Se", "4e", 0.25, 0.5179, 0.6638]], "relaxed_in": "r²SCAN+rVV10", "before_relaxation": {"source": "a calculated one from the Alexandria database", "space_group": "Pmmn", "origin_choice": 2, "cell": {"a": 4.197, "b": 7.084, "c": 9.185}, "sites": [["La", "2a", 0.25, 0.25, 0.1502], ["Y", "2b", 0.25, 0.75, 0.3989], ["Se", "2b", 0.25, 0.75, 0.0727], ["Se", "4e", 0.25, 0.5189, 0.6642]]}}, "notes_on_the_results": {"notes": ["Through its 8 Se, La shares faces with 2 La and 2 Y, edges with 4 La and 2 Y, and corners with 2 La and 6 Y. Through its 7 Se, Y shares faces with 2 La, edges with 2 La and 6 Y, and corners with 6 La.", "Another structure of this formula, one from Alexandria in space group Pnma, lies 49 meV per atom below the crystal. That structure has a formation energy of −2.286 eV per atom and 26.2 Å³ per atom, and is listed with 20 atoms in its primitive cell. On its own mesh of k-points, that structure's gap is 0.9 eV in r²SCAN+rVV10 (a full calculation, which looks between those k-points, may find it up to 1 eV narrower, or closed).", "No moments survive from a start with parallel spins.", "The band gap is direct, at Γ. The valence bands are as high at a point near k = (0, 0, 0.2), to within 0.01 eV. Here k is in the reciprocal axes of the conventional cell.", "At its size, the gap in r²SCAN+rVV10 is typically 20 to 40% too narrow, by our tests, and can be under half the real one."], "on_the_method": {"known_error": "On compounds with a large volume per atom in our tests, it missed measured formation enthalpies by 0.06 eV per atom and volumes by 1.7% on average. Its competing phases and elements may have used any of our builds. Put on one zero, their energies agreed within 0.13 meV per atom in nine of ten, but about one magnetic run in fifty ended in another state."}}, "run_times": {"relaxation_and_ground_state": ["The learned potential PET-MAD, first guess at the structure, which DFT may not use (10 atoms): 19 s on 4 vCPUs (Intel Xeon).", "r²SCAN+rVV10 single point, 3 runs (10 atoms): from 15 s (36 k-points, spin-polarised) to 16 s (192 k-points) on 4 vCPUs (AMD EPYC), summing to 46 s.", "r²SCAN+rVV10 relaxation (10 atoms, 72 k-points, 6 steps): 10 s on 16 vCPUs (AMD EPYC).", "r²SCAN+rVV10 single point with band energies (10 atoms, 96 k-points, bands at 108 k-points): 16 s on 16 vCPUs (AMD EPYC).", "r²SCAN+rVV10 single point with band energies (10 atoms, 96 k-points, bands at 11 k-points): 14 s on 4 vCPUs (AMD EPYC).", "Together these used 12 vCPU-minutes."]}}